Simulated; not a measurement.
{"formula": "Fe3Se4", "space_group": "C2/m", "property": "plasma frequency and Fermi velocity", "method": {"name": "r²SCAN", "program": "The DFT code and BoltzTraP2 26.3.1", "known_error": "In our tests on 28 metals, its plasma frequencies missed the measured ones by 13% in the median and were mostly too high, most of all in the magnets Fe and FeSn, at 1.7 and 2.6 times the measured."}, "notes": ["BoltzTraP2 interpolated the bands from 1662 irreducible k-points. The sums over the Fermi surface are at 300 K, without spin–orbit coupling. The plasma frequency is Drude's, unscreened. All electrons are taken to have one mean free path λ, which isn't calculated. Correlations that make electrons heavier are left out.", "These are the figures of the magnetic order that is given, and can change much with that order.", "The remaining notes are on the crystal's structure and ground state.", "A real form can lie above another if it is made at high pressure or temperature. DFT can also misrank two forms, as r²SCAN puts rutile above anatase, and hcp Co above bcc.", "Without a U, r²SCAN can turn an insulating sulfide or selenide with moments into a metal, as r²SCAN did GaV₄S₈ in our tests, though most such metals had no gap in HSE06 either.", "r²SCAN can give a metal moments that are too large, or that the real one lacks, and can choose the wrong order."], "caution": "The crystal's structure or ground state is in some doubt; see the notes after the results.", "values": {"plasma_frequency_eV": 2.59, "rms_fermi_velocity_1e5_m_per_s": 3.59, "resistivity_times_mean_free_path_1e-16_ohm_m2": 29.4, "lowest_plasma_frequency_eV": 0.27, "highest_plasma_frequency_eV": 3.26, "resistivity_times_mean_free_path_along_best_axis_1e-16_ohm_m2": 19.6, "resistivity_times_mean_free_path_along_worst_axis_1e-16_ohm_m2": null}, "structure": {"cell": {"a": 15.115, "b": 3.329, "c": 7.09, "beta": 127.7}, "sites": [["Fe", "2a", 0, 0, 0], ["Fe", "4i", 0.2359, 0, 0.3343], ["Se", "4i", 0.1156, 0, 0.4638], ["Se", "4i", 0.3733, 0, -0.0035]], "relaxed_in": "r²SCAN", "starting_structure": "a measured one from the Crystallography Open Database"}, "ground_state": {"method": "r²SCAN", "program": "dft", "energy_above_hull_meV_per_atom": 85, "magnetic_order": "antiferromagnetic", "kind_of_order_is_decided_in_this_method": false}, "notes_on_the_results": {"notes": ["The plasma frequency is 3.26 eV at 22° from the normal to the bc plane, 3.06 along b and 0.27 at 14° from [10−1], with a root mean square of 2.59. On their own k-mesh, these sums have 0.40 states per eV and atom at the Fermi level.", "The resistivity times λ is 19.6 × 10⁻¹⁶ Ω m² at 22° from the normal to the bc plane, 20.0 along b and 1200 at 14° from [10−1], with a harmonic mean of 29.4. A product of over 999 isn't given as a value, since it is only rough, and the k-mesh's noise can make it far too low.", "The remaining notes are on the crystal's structure and ground state.", "The crystal's relaxation moved far from the starting structure.", "Its volume ends 14% larger and its cell's a ends 19% longer than in the measured structure from which it began, which is beyond the usual error.", "Another structure of this formula, one built by analogy with a form of Co₃Se₄, in space group Fd-3m, lies 28 meV per atom below the crystal.", "Another structure of this formula, a measured one (COD 1527086) in space group C2/m too but with its atoms arranged differently, lies 11 meV per atom above the crystal.", "The magnetic order is undecided, since the lowest states are too close to rank with confidence."]}, "run_times": {"this_property": ["r²SCAN single point with band energies, 10 runs (14 atoms, 384 k-points, spin-polarised): from 53 s (bands at 91 k-points) to 4.4 min (bands at 554 k-points) on 16 vCPUs (AMD EPYC), summing to 19 min.", "BoltzTraP2, band interpolation and Boltzmann transport, 4 runs (14 atoms, 14 bands): from 4 s (91 irreducible k-points) to 20 s (1,662 irreducible k-points) on 4 vCPUs (Intel Xeon), summing to 33 s.", "Together these used 5.1 vCPU-hours."]}}